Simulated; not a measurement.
{"series": "infrared bands: dissociative adsorption, as the crystal changes (reaction: SiH₂Cl₂(g) → SiHCl₂* + H*; face: (001)-2×1; cover of the other sites: none; site: the two atoms of one dimer)", "what_changes": "the crystal", "about": "These values are gathered from the members' own records, and the series may have further members that aren't given here. A pair of members is compared in the methods that have both. The methods disagree on it if two put it in opposite orders, each by more than any stated margin, and it's otherwise too close to tell if one is within that margin. Signs are counted likewise. A percentage is null where the mean size is within the margin. Agreement between methods doesn't show that they're right.", "quantities": [{"quantity": "the harmonic wavenumber of the mean M–H stretch of MH, after the step, in cm⁻¹", "methods_and_checks": ["Plane-wave PAW DFT on slabs in VASP 6.6.1, with each method's force constants at its own minimum, for the atoms around the named group alone. In the quantity's name, M stands for an added group's central atom, A for one of the face's own atoms other than C, N, O or a chalcogen, and Hal for a halogen. A mean is over r²SCAN+rVV10's modes of that motion, by our code's assignment, whatever their phase or intensity, so neither it nor a highest mode need be where a member's band peaks. The other methods' modes are matched to those. Anharmonicity, which these values lack, lowers a stretch of H by about 4%, or more if it's hydrogen-bonded. Against 31 measured bands of groups on semiconductors, r²SCAN+rVV10's wavenumbers (with anharmonicity for stretches of H, and otherwise harmonic) are a median 0.6% off, or 12 cm⁻¹, with 12 too high. 30 are within 6%, and the worst is 7% off. Of 23 differences of 20 cm⁻¹ or more between like bands, 23 have the right sign, and their median error is 30%. That passed our marks, which were a median of 2.5%, nine in ten within 6%, four signs in five, and differences to 50%."], "members": [{"member": "Ge, at the two atoms of one dimer (bare Ge and bare Ge)", "note": "Here it's the mean Si–H stretch of SiH on two Cl and Ge.", "r²SCAN+rVV10": 2207.0, "rev-vdW-DF2": 2124.0, "PBEsol": 2137.0}, {"member": "Si, at the two atoms of one dimer (bare Si and bare Si)", "note": "Here it's the mean Si–H stretch of SiH on two Cl and Si.", "r²SCAN+rVV10": 2206.0, "rev-vdW-DF2": 2125.0, "PBEsol": 2136.0}, {"member": "Si₀.₂₅Ge₀.₇₅, at the two atoms of one dimer (bare Si and bare Si)", "note": "Here it's the mean Si–H stretch of SiH on two Cl and Si.", "r²SCAN+rVV10": 2212.0, "rev-vdW-DF2": 2132.0, "PBEsol": 2142.0}, {"member": "Si₀.₅Ge₀.₅, at the two atoms of one dimer (bare Si and bare Si)", "note": "Here it's the mean Si–H stretch of SiH on two Cl and Si.", "r²SCAN+rVV10": 2211.0, "rev-vdW-DF2": 2134.0, "PBEsol": 2145.0}, {"member": "Si₀.₇₅Ge₀.₂₅, at the two atoms of one dimer (bare Si and bare Si)", "note": "Here it's the mean Si–H stretch of SiH on two Cl and Si.", "r²SCAN+rVV10": 2208.0, "rev-vdW-DF2": 2130.0, "PBEsol": 2142.0}], "agreement": {"margin": 10.0, "all methods": {"on_each_member's_sign": {"agree": 5, "disagree": 0}, "on_each_pair's_order": {"agree": 0, "disagree": 0, "too_close_to_tell": 10}}, "rev-vdW-DF2 against r²SCAN+rVV10": {"on_each_member's_sign": {"agree": 5, "disagree": 0}, "on_each_pair's_order": {"agree": 0, "disagree": 0, "too_close_to_tell": 10}, "mean_difference": -79.8, "mean_absolute_difference_as_percent_of_the_mean_size": 3.6, "mean_absolute_difference_in_changes_between_members_as_percent_of_their_mean_size": null}, "PBEsol against r²SCAN+rVV10": {"on_each_member's_sign": {"agree": 5, "disagree": 0}, "on_each_pair's_order": {"agree": 0, "disagree": 0, "too_close_to_tell": 10}, "mean_difference": -68.4, "mean_absolute_difference_as_percent_of_the_mean_size": 3.1, "mean_absolute_difference_in_changes_between_members_as_percent_of_their_mean_size": null}}}, {"quantity": "the harmonic wavenumber of the mean A–H stretch of AH, after the step, in cm⁻¹", "methods_and_checks": ["Plane-wave PAW DFT on slabs in VASP 6.6.1, with each method's force constants at its own minimum, for the atoms around the named group alone. In the quantity's name, M stands for an added group's central atom, A for one of the face's own atoms other than C, N, O or a chalcogen, and Hal for a halogen. A mean is over r²SCAN+rVV10's modes of that motion, by our code's assignment, whatever their phase or intensity, so neither it nor a highest mode need be where a member's band peaks. The other methods' modes are matched to those. Anharmonicity, which these values lack, lowers a stretch of H by about 4%, or more if it's hydrogen-bonded. Against 31 measured bands of groups on semiconductors, r²SCAN+rVV10's wavenumbers (with anharmonicity for stretches of H, and otherwise harmonic) are a median 0.6% off, or 12 cm⁻¹, with 12 too high. 30 are within 6%, and the worst is 7% off. Of 23 differences of 20 cm⁻¹ or more between like bands, 23 have the right sign, and their median error is 30%. That passed our marks, which were a median of 2.5%, nine in ten within 6%, four signs in five, and differences to 50%."], "members": [{"member": "Ge, at the two atoms of one dimer (bare Ge and bare Ge)", "note": "Here it's the mean Ge–H stretch of GeH on three Ge.", "r²SCAN+rVV10": 2049.0, "rev-vdW-DF2": 1949.0, "PBEsol": 1985.0}, {"member": "Si, at the two atoms of one dimer (bare Si and bare Si)", "note": "Here it's the mean Si–H stretch of SiH on three Si.", "r²SCAN+rVV10": 2164.0, "rev-vdW-DF2": 2084.0, "PBEsol": 2094.0}, {"member": "Si₀.₂₅Ge₀.₇₅, at the two atoms of one dimer (bare Si and bare Si)", "note": "Here it's the mean Si–H stretch of SiH on two Ge and Si.", "r²SCAN+rVV10": 2158.0, "rev-vdW-DF2": 2074.0, "PBEsol": 2088.0}, {"member": "Si₀.₅Ge₀.₅, at the two atoms of one dimer (bare Si and bare Si)", "note": "Here it's the mean Si–H stretch of SiH on two Ge and Si.", "r²SCAN+rVV10": 2160.0, "rev-vdW-DF2": 2077.0, "PBEsol": 2092.0}, {"member": "Si₀.₇₅Ge₀.₂₅, at the two atoms of one dimer (bare Si and bare Si)", "note": "Here it's the mean Si–H stretch of SiH on Ge and two Si.", "r²SCAN+rVV10": 2162.0, "rev-vdW-DF2": 2082.0, "PBEsol": 2094.0}], "agreement": {"margin": 10.0, "all methods": {"on_each_member's_sign": {"agree": 5, "disagree": 0}, "on_each_pair's_order": {"agree": 4, "disagree": 0, "too_close_to_tell": 6}}, "rev-vdW-DF2 against r²SCAN+rVV10": {"on_each_member's_sign": {"agree": 5, "disagree": 0}, "on_each_pair's_order": {"agree": 4, "disagree": 0, "too_close_to_tell": 6}, "mean_difference": -85.4, "mean_absolute_difference_as_percent_of_the_mean_size": 4.0, "mean_absolute_difference_in_changes_between_members_as_percent_of_their_mean_size": 18.8}, "PBEsol against r²SCAN+rVV10": {"on_each_member's_sign": {"agree": 5, "disagree": 0}, "on_each_pair's_order": {"agree": 4, "disagree": 0, "too_close_to_tell": 6}, "mean_difference": -68.0, "mean_absolute_difference_as_percent_of_the_mean_size": 3.2, "mean_absolute_difference_in_changes_between_members_as_percent_of_their_mean_size": 6.0}}}, {"quantity": "the harmonic wavenumber of the highest heavy-atom stretch of Hal on M, after the step, in cm⁻¹", "methods_and_checks": ["Plane-wave PAW DFT on slabs in VASP 6.6.1, with each method's force constants at its own minimum, for the atoms around the named group alone. In the quantity's name, M stands for an added group's central atom, A for one of the face's own atoms other than C, N, O or a chalcogen, and Hal for a halogen. A mean is over r²SCAN+rVV10's modes of that motion, by our code's assignment, whatever their phase or intensity, so neither it nor a highest mode need be where a member's band peaks. The other methods' modes are matched to those. Anharmonicity, which these values lack, lowers a stretch of H by about 4%, or more if it's hydrogen-bonded. Against 31 measured bands of groups on semiconductors, r²SCAN+rVV10's wavenumbers (with anharmonicity for stretches of H, and otherwise harmonic) are a median 0.6% off, or 12 cm⁻¹, with 12 too high. 30 are within 6%, and the worst is 7% off. Of 23 differences of 20 cm⁻¹ or more between like bands, 23 have the right sign, and their median error is 30%. That passed our marks, which were a median of 2.5%, nine in ten within 6%, four signs in five, and differences to 50%."], "members": [{"member": "Ge, at the two atoms of one dimer (bare Ge and bare Ge)", "note": "Here it's the highest heavy-atom stretch of Cl on Si.", "r²SCAN+rVV10": 561.0, "rev-vdW-DF2": 531.0}, {"member": "Si, at the two atoms of one dimer (bare Si and bare Si)", "note": "Here it's the highest heavy-atom stretch of Cl on Si.", "r²SCAN+rVV10": 565.0, "rev-vdW-DF2": 539.0, "PBEsol": 556.0}, {"member": "Si₀.₂₅Ge₀.₇₅, at the two atoms of one dimer (bare Si and bare Si)", "note": "Here it's the highest heavy-atom stretch of Cl on Si.", "r²SCAN+rVV10": 560.0, "rev-vdW-DF2": 532.0, "PBEsol": 550.0}, {"member": "Si₀.₅Ge₀.₅, at the two atoms of one dimer (bare Si and bare Si)", "note": "Here it's the highest heavy-atom stretch of Cl on Si.", "r²SCAN+rVV10": 561.0, "rev-vdW-DF2": 533.0, "PBEsol": 552.0}, {"member": "Si₀.₇₅Ge₀.₂₅, at the two atoms of one dimer (bare Si and bare Si)", "note": "Here it's the highest heavy-atom stretch of Cl on Si.", "r²SCAN+rVV10": 564.0, "rev-vdW-DF2": 536.0, "PBEsol": 554.0}], "agreement": {"margin": 10.0, "all methods": {"on_each_member's_sign": {"agree": 5, "disagree": 0}, "on_each_pair's_order": {"agree": 0, "disagree": 0, "too_close_to_tell": 10}}, "rev-vdW-DF2 against r²SCAN+rVV10": {"on_each_member's_sign": {"agree": 5, "disagree": 0}, "on_each_pair's_order": {"agree": 0, "disagree": 0, "too_close_to_tell": 10}, "mean_difference": -28.0, "mean_absolute_difference_as_percent_of_the_mean_size": 5.0, "mean_absolute_difference_in_changes_between_members_as_percent_of_their_mean_size": null}, "PBEsol against r²SCAN+rVV10": {"on_each_member's_sign": {"agree": 4, "disagree": 0}, "on_each_pair's_order": {"agree": 0, "disagree": 0, "too_close_to_tell": 6}, "mean_difference": -9.5, "mean_absolute_difference_as_percent_of_the_mean_size": 1.7, "mean_absolute_difference_in_changes_between_members_as_percent_of_their_mean_size": null}}}]}